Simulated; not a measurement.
{"formula": "Tl2HfSe3", "space_group": "P2_1/m", "property": "point defect", "of": {"defect": "Se vacancy", "site": ["Se", "2e", 0.1307, 0.25, 0.69]}, "method": {"name": "HSE06 supercell at one k-point, with the atoms held where r²SCAN+rVV10 left them after a search in PBEsol, and corrected for its size", "program": "VASP 6.6.1, with our DFT code for the band gap and the permittivities, our DFT code for the step to the valence-band top, and pydefect 0.10.1 for the correction", "known_error": "Seven anion vacancies' levels were 0.5 eV from measured ones on average. Any check of this hybrid's levels against measurement, here or in the notes, used r²SCAN's step from the supercell's highest filled level to the valence-band top. None was repeated with the hybrid's own step, which is used here. That step is calculated in our DFT code, and is taken to be the same in VASP."}, "notes": ["Charges from +2 to 0 were calculated, in a supercell of 48 atoms whose images lie 11.3 Å apart. There, at one mean-value k-point, away from Γ, VASP relaxed nine defect structures with PBEsol, and then, with r²SCAN+rVV10, the best at each charge that the defect held. A relaxation stops, often at its first step in the second functional, once it is predicted to gain under 4 meV more in the first or 8 meV in the second, and that gain is counted. One that runs out of steps may have up to 50 meV left. The size correction (after Kumagai and Oba) uses a static permittivity of 21 to 29 by axis. Of three sites it is on the one that is lowest at a charge of +2, by 0.53 and 0.69 eV in PBEsol. Its other charges were started only there, and on another site its levels may differ.", "The remaining notes are on the crystal's structure and ground state.", "Without spin–orbit coupling, a narrow gap in r²SCAN+rVV10 of a compound of Sb, Te, Hg or Tl can be too wide as well as too narrow.", "With spin–orbit coupling a gap in r²SCAN+rVV10 is usually too narrow, so it needn't be nearer the real one than the gap without."], "caution": "Some of these results are doubtful; see the notes after them.", "structure": {"cell": {"a": 8.146, "b": 3.882, "c": 10.623, "beta": 97.39}, "sites": [["Tl", "2e", 0.0639, 0.25, 0.1587], ["Tl", "2e", 0.7504, 0.25, 0.5038], ["Hf", "2e", 0.4101, 0.25, 0.8345], ["Se", "2e", 0.1307, 0.25, 0.69], ["Se", "2e", 0.4526, 0.25, 0.2891], ["Se", "2e", 0.6913, 0.25, 0.0139]], "relaxed_in": "r²SCAN+rVV10", "starting_structure": "a measured one from the Crystallography Open Database"}, "values": {"host_band_gap_eV": 1.02, "stable_charges": [2, 1, 0], "further_charges_may_be_stable": true, "transition_levels": [{"charges": "+2/+1", "above_valence_band_eV": 0.53, "below_conduction_band_eV": 0.49}, {"charges": "+1/0", "above_valence_band_eV": 0.73, "below_conduction_band_eV": 0.3}]}, "ground_state": {"method": "r²SCAN+rVV10", "program": "our DFT code", "energy_above_hull_meV_per_atom": 0, "magnetic_order": "none"}, "notes_on_the_results": {"notes": ["VASP then ran HSE06 on three of the defect's structures and on the perfect cell, with the atoms held. Those are the states that were stable in r²SCAN or might become so, and the hybrid hasn't tested any other charge. The valence-band top is the perfect cell's highest level, moved by HSE06's own step from its k-point to the true top, and the gap of 1.0 eV is HSE06's by our DFT code. These values leave out spin–orbit coupling, which narrows the ground state's gap by 0.13 eV. The step from the perfect cell's highest filled level to the valence-band top is 0.38 eV, by two HSE06 runs in our DFT code on r²SCAN+rVV10's structures: the perfect supercell at its one k-point, and the crystal's own cell on a k-mesh. Having only one k-point shifts that level, usually downwards through the exact exchange, and counting the step from it cancels that error.", "As the Fermi level rises through the gap, the defect's charge goes from +2 to +1, then 0. (+2/+1) lies 0.53 eV above the valence-band top and 0.49 eV below the conduction-band bottom. (+1/0) lies 0.73 eV above the valence-band top and 0.30 eV below the conduction-band bottom. No negative state was found to be stable in the gap.", "Counting from the valence-band top, the study from r²SCAN+rVV10's energies, in the same gap, has (+2/+1) at 0.45 eV; (+1/0) at 0.64 eV. Not all of that study's levels are settled.", "At a charge of +2, its nearest Hf (at first 2.58 Å away) moves about 0.55 Å outwards, and its 4 nearest Tl (at first 3.08 Å away) move about 0.15 Å outwards. At a charge of +1, with one unpaired electron and 65% of the atoms' spin on one Hf and four Tl, its nearest Hf (at first 2.58 Å away) moves about 0.5 Å outwards, and its 4 nearest Tl (at first 3.08 Å away) move by 0.1 to 0.4 Å inwards. At a charge of 0, its nearest Hf (at first 2.58 Å away) moves about 0.4 Å outwards, and its 4 nearest Tl (at first 3.08 Å away) move about 0.4 Å inwards.", "No run was made at a negative charge, since the search stops where PBEsol shows no level of the defect's own for more electrons, so such a state isn't ruled out.", "The charge +1 is stable by only 0.10 eV, which is within this method's error, so it may not be stable at all."]}, "run_times": {"this_property": ["Our DFT code, r²SCAN single point, 2 runs (12 atoms): 16 s (30 k-points) and 35 s (120 k-points) on 4 vCPUs (AMD EPYC).", "Our DFT code, r²SCAN single point with band energies (12 atoms, 72 k-points, bands at 137 k-points): 18 s on 16 vCPUs (AMD EPYC).", "Our DFT code, r²SCAN single point with band energies (12 atoms, 72 k-points, bands at 28 k-points): 30 s on 4 vCPUs (AMD EPYC).", "Our DFT code, HSE06 single point with band energies (12 atoms, 48 k-points, bands at 1 k-point): 3.3 min on 16 vCPUs (AMD EPYC).", "Our DFT code, r²SCAN single point with band energies (12 atoms, 70 k-points, bands at 4 k-points): 19 s on 4 vCPUs (AMD EPYC).", "Our DFT code, r²SCAN DFPT Γ-point phonons, permittivity and Born charges with their ground state (12 atoms, 72 k-points, 270-point k-mesh for the density and further k-points of its own for the field's response): 11 s on one H100 GPU.", "pydefect, finite-size charge corrections, 10 runs: 2 to 3 s each on 4 vCPUs, summing to 22 s.", "Our DFT code, HSE06 single point of the perfect supercell for the step to the valence-band top (48 atoms, 1 k-point): 13 s on 16 vCPUs (Intel Xeon).", "Our DFT code, HSE06 single point with band edges for the step to the valence-band top (12 atoms, 63 k-points): 18 s on 16 vCPUs (Intel Xeon).", "Its runs, timed or not, include those on the perfect crystal, and the semilocal search for the defect's structures."]}}